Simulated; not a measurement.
{"formula": "CeCrS3", "space_group": "Pnma", "property": "magnetic ordering temperature, exchange couplings and magnons", "method": {"name": "r²SCAN fit to collinear orders' energies, with a classical Monte Carlo", "program": "The DFT code and UppASD 6.0.2", "known_error": "On insulators in our tests, it came within a quarter of the measured ordering temperature for 8 of 17, and was mostly too high."}, "notes": ["The couplings are from the energies of collinear orders, with the relaxed crystal held. 28 runs were made, in cells of up to 40 atoms. The k-meshes have 28 to 60 points.", "The Curie–Weiss temperature is much rougher than an ordering temperature, and can have the wrong sign where couplings compete.", "For Cr, Mn, Fe and Ni, r²SCAN's couplings are about 1.2 to 2.2 times too strong (judging by Alaei et al., arXiv:2504.15764). Classical spins order too low, which partly hides that in the temperature.", "The remaining notes are on the crystal's structure and ground state.", "The measured crystal that matches it was made under high pressure, and may be only metastable at normal pressure.", "r²SCAN leaves the 4f electron of trivalent Ce at the Fermi level, which can make an insulator a metal. A partly filled 4f shell has several states in r²SCAN, and a calculation can end in one that is up to 0.1 eV per atom above the lowest.", "Beside the open 4f shell of trivalent Ce, Eu or Yb, the gap in r²SCAN usually opens at the 4f levels, and was 4 to 8 times too narrow in our tests on five oxides.", "r²SCAN can choose the wrong magnetic order, or give one to a crystal that really has none."], "caution": "Some of these results are doubtful; see the notes after them.", "structure": {"cell": {"a": 7.794, "b": 3.782, "c": 13.158}, "sites": [["Ce", "4c", 0.0878, 0.25, 0.1709], ["Cr", "4c", 0.3447, 0.25, 0.9478], ["S", "4c", 0.1966, 0.25, 0.789], ["S", "4c", 0.3355, 0.25, 0.505], ["S", "4c", 0.4834, 0.25, 0.1087]], "relaxed_in": "r²SCAN", "starting_structure": "a calculated one from the Materials Project"}, "values": {"curie_temperature_K": null}, "ground_state": {"method": "r²SCAN", "program": "dft", "energy_above_hull_meV_per_atom": 0, "magnetic_order": "ferrimagnetic"}, "notes_on_the_results": {"notes": ["Those differ slightly, which adds to the error of any difference between the runs, and can by itself fail a check.", "The fit is too poor for any of the figures below to be given as a value. Such a misfit comes from couplings of more than two spins, from orbitals that are filled differently in different orders, or from longer couplings than could be fitted.", "They are fitted to E = −Σ J e·e over pairs of unit vectors, so a positive J favours parallel spins. There are 7 couplings, out to 4.4 Å, which take in those of longer bonds. Of the couplings, 4 are too small to tell from none, and taken as none. The fit misses the energies by 4.9 meV per spin, where those energies span 48 meV per spin. The spins are Ce 1.0 and Cr 3.0 μB, by the orders' net moments. Spin–orbit coupling is left out, and the functional describes the f moments of Ce badly, so what follows may be far from the truth.", "The chief couplings in meV, each with the first atom's number of such neighbours and how their spins lie: Cr–Cr −10.1 (2 at 3.36 Å, opposed), −8.8 (2 at 3.78 Å, parallel); Ce–Ce −19.5 (2 at 3.78 Å, parallel).", "All of one atom's couplings add up to: Ce −39.1, Cr +2.56 meV. In such a sum each counts as positive where it favours this order. In the model, parallel spins lie 10 meV per spin above this order, with the structure held.", "Cooled in UppASD, the model ends in a spiral or canted state, 24 meV per spin below this order. In that state the Ce–Ce pairs at 3.78 Å that are parallel in this order have a mean cosine of −1.00, and the Cr–Cr pairs at 3.78 Å that are parallel in this order have a mean cosine of −0.87.", "In a classical Monte Carlo (UppASD) it is disordered even at a twenty-fifth of the 151 K of mean field, so no ordering temperature or magnons are given. Its couplings of over a twentieth of the strongest join the spins only into chains. The Curie–Weiss temperature is −147 K for these classical spins. In a ferrimagnet the Curie–Weiss temperature describes only the susceptibility far above the transition, and says little about the transition itself.", "With the same couplings, quantum spins that all had one S would have mean-field and Curie–Weiss temperatures (S + 1)/S times as large as these classical ones. But the model's moments differ in size, and if the real spins do too, no such factor holds."]}, "run_times": {"this_property": ["r²SCAN single point, 27 runs (spin-polarised): from 55 s (20 atoms, 60 k-points) to 18 min (40 atoms, 36 k-points) on 16 vCPUs (AMD EPYC), summing to 1.7 h.", "r²SCAN single point (40 atoms, 36 k-points, spin-polarised): 31 s on 16 vCPUs (AMD EPYC).", "UppASD, classical Heisenberg Monte Carlo temperature scan with the model's ground state (16 spins and 24 couplings per cell, supercells of some thousands of spins): 35 s on 16 vCPUs (AMD EPYC).", "Together these used 27 vCPU-hours."]}}